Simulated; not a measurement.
{"step": "AlH(Me-amd)* → Al(Me-amd)* + H*", "abbreviations": {"Me-amd": "N,N'-dimethylacetamidinate, C4H9N2"}, "face": "Ir(111)", "about": "Part of a network of reactions for the thermal atomic layer deposition of Ir on itself. The slab was cut from the crystal at rev-vdW-DF2's lattice (a = 3.859 Å), and is 11.1 Å thick, with its lowest 67% of atoms held. In rev-vdW-DF2's tests of this slab with Cl, CO and an adatom, a finer k-mesh than the energies' moved an energy of adsorption by up to 0.02 eV (1.0%), a wider cell (where the site was the same) by 0.05 eV (2.3%), and more held layers by 0.06 eV (2.9%), where the percentages are of those energies' mean size.", "method": "Plane-wave PAW DFT in our DFT code. rev-vdW-DF2 made the structures and vibrations, from starts that learned potentials proposed, and r²SCAN+rVV10, optB88-vdW and RPBE are single points on those structures. optB88-vdW is close kin to rev-vdW-DF2, so their agreement shows little, and RPBE has no dispersion, so it binds large fragments too weakly. A star marks what is adsorbed. Each fragment is alone in its cell on a clean face, where a film that grows is crowded and rough. Energies are electronic, with no zero-point energy unless they say so. The slab is Ir96, with its lowest 64 atoms held, in a cell of 1.03 nm² by 30 Å, with a dipole correction. Its k-mesh is 2×2 shifted for structures and 3×3 shifted for energies, which are extrapolated from a Gaussian smearing of 0.2 eV. Each energy had a search for lower electronic states. rev-vdW-DF2's also tested for a magnet, and the other methods have spin only where it found one. Wavenumbers are with the slab held still, so by the reduced mass the stretch of a bond to one of its atoms is too low, by up to about half where that atom is much the lighter. Reactants and products are each at their lowest found, and apart, from runs that aren't among those timed here. Atoms count as bonded within 1.22 times the sum of their covalent radii plus 0.1 Å, and hollows of different stacking aren't told apart.", "search": "The learned potential PET-MAD began 18 scans and 40 guesses with the bonds half made, and refined the lowest, which it also tried at 24 other places. Another learned potential climbed from 32 copies of the lowest tops. DFT tried 1 of the lowest paths, and a lower one may exist. Moves between sites and conformers are taken to be faster than the step. One calculator jumped between all these structures, which is the likely cause of any warning on its trajectory's energy.", "known_errors": ["Against 15 barriers of small molecules on Ru, Rh, Ir and NiAl, derived from measurements (three are those of functionals that match molecular beams, one of them RPBE), the mean absolute error was 0.41 eV (46% of the mean size) in rev-vdW-DF2, 0.50 (55%) in r²SCAN+rVV10, 0.35 (39%) in optB88-vdW and 0.16 (18%) in RPBE. On average rev-vdW-DF2 put the 7 from the gas 0.56 eV (77%) too low, the 5 splittings on the surface 0.29 eV (31%) too low and the 3 recombinations 0.28 eV (22%) too high. In rev-vdW-DF2, 29 differences between them of over 0.2 eV (0.87 on average) were 58% off, and 86% had the right sign. So rev-vdW-DF2 missed our pass mark (0.2 eV and 25%, with differences under 50% off and 85% right in sign). RPBE met it. Trends between faces are barely tested. No measured case had a halogen, a precursor or a large ligand, or was on Mo or a silicide.", "In all 26 whole reactions that were checked against tabulated enthalpies (of metal halides, carbonyls and RuO₄), all four methods put the way from the gaseous precursor to the film too far uphill, by a mean 1.6 to 1.9 eV a molecule (47% to 57% of the mean size). Their spread doesn't show this error, and how it's shared among the steps is unknown.", "A random 162 steps were searched again on PET-MAD alone, about three times as hard and from another seed. In rev-vdW-DF2 its top was over 0.1 eV lower (about 14% of a typical barrier) in 24, and that much higher in 11. Only 10 of the lower ones were converged saddles that lead to the products, and those were at most 0.5 eV lower.", "As a test of the program alone, VASP made r²SCAN+rVV10 single points on the same structures for 1099 steps of smaller fragments without spin. Its barriers differed from our DFT code's by a mean 0.004 eV (0.6% of their mean size), and by at most 0.03."], "outcome": "The top is a saddle that was converged on DFT's forces, with a negative curvature along its mode. DFT relaxations from its two sides gave the structures before and after it. Those could stop at 0.05 eV/Å, so either may be a shelf and no true minimum. The Al–H distance is already 2.04 Å in the minimum before this saddle, as such a bond is stretched in the reactant too.", "top_above_the_reactants_eV": {"rev-vdW-DF2": 0.18, "r²SCAN+rVV10": 0.22, "optB88-vdW": 0.22, "RPBE": 0.18, "range": "0.04 eV, 20% of their mean size (0.04 eV without RPBE)"}, "reaction_energy_eV": {"rev-vdW-DF2": 0.09, "r²SCAN+rVV10": 0.13, "optB88-vdW": 0.08, "RPBE": 0.11, "range": "0.05 eV, 49% of their mean size (0.05 eV without RPBE)", "signs": "agree"}, "rates": {"about": "By transition-state theory, at kT/h over the highest in free energy of the top and the two sides, with no tunnelling, diffusion or count of equivalent paths. Where two fragments meet, a constant is per site, and is to be multiplied by both coverages. The adsorbate's atoms vibrate harmonically on a rigid slab, with imaginary modes and those under 50 cm⁻¹ raised to that, which understates the entropy of what is loosely bound.", "°C": [200, 300, 400], "forward": {"rev-vdW-DF2_zero_point_change_to_the_top_eV": -0.08, "rev-vdW-DF2_prefactor_over_the_top_at_300_°C_per_s": "1.2e+13", "log10_rate_constant_per_s": {"rev-vdW-DF2": [11.9, 12.1, 12.3], "r²SCAN+rVV10": [11.5, 11.8, 12.0], "optB88-vdW": [11.5, 11.8, 12.1], "RPBE": [11.9, 12.2, 12.4], "range": [0.4, 0.4, 0.4], "range_without_RPBE": [0.4, 0.3, 0.3]}}, "backward": {"rev-vdW-DF2_zero_point_change_to_the_top_eV": -0.07, "rev-vdW-DF2_prefactor_over_the_top_at_300_°C_per_s": "8.5e+12", "log10_rate_constant_per_s": {"rev-vdW-DF2": [12.6, 12.7, 12.8], "r²SCAN+rVV10": [12.6, 12.7, 12.8], "optB88-vdW": [12.2, 12.3, 12.5], "RPBE": [12.8, 12.9, 12.9], "range": [0.6, 0.6, 0.4], "range_without_RPBE": [0.4, 0.4, 0.3]}}}, "in_rev-vdW-DF2": {"apart": {"AlH(Me-amd)*": "Al to 3 Ir; H to 1 Ir", "Al(Me-amd)*": "Al to 3 Ir", "H*": "H to 1 Ir"}, "along_the_path": {"before": {"eV_against_the_top_on_the_structures_mesh": -0.18, "parting_Al1–H17_Å": 2.04, "bonded": "Al to 3 Ir; H to 1 Ir"}, "top": {"eV_against_the_top_on_the_structures_mesh": 0.0, "parting_Al1–H17_Å": 2.99, "bonded": "Al to 3 Ir; H to 1 Ir"}, "after": {"eV_against_the_top_on_the_structures_mesh": -0.03, "parting_Al1–H17_Å": 2.84, "bonded": "Al to 3 Ir; H to 2 Ir"}}, "at_the_top": {"bonds_to_the_slab_Å": {"Al1–Ir(s)": [2.47, 2.56, 2.6], "H17–Ir(s)": [1.73]}, "own_bonds_Å": {"Al1–N6": 1.92, "C2–N6": 1.44, "Al1–C7": 2.35, "N6–C7": 1.34, "C7–C8": 1.49, "Al1–N12": 1.93, "C7–N12": 1.34, "N12–C13": 1.44}, "bader_charge_e": 1.29, "bader_charges_e": {"Al1": 2.21, "C2": 0.37, "N6": -1.36, "C7": 0.98, "C8": 0.02, "N12": -1.36, "C13": 0.37}, "work_function_eV": {"clean": 5.75, "with_it": 3.94}, "d_band_centre_of_the_bonded_atoms_when_clean_eV": -2.13, "largest_move_of_a_slab_atom_Å": 0.1, "wavenumbers_cm-1": "254i 26 31 44 56 79 90 95 113 141 155 183 221 260 269 309 320 517 556 584 587 799 929 1011 1063 1087 1107 1126 1137 1257 1347 1383 1402 1419 1426 1439 1440 1442 1446 1493 1505 1510 2896 2902 2943 2951 2957 3000 3005 3011 3058", "structure_Å": "Al1 0.00 0.00 2.01; C2 2.39 -0.61 4.05; H3 3.09 -0.47 3.22; H4 2.48 -1.66 4.39; H5 2.71 0.05 4.88; N6 1.06 -0.29 3.59; C7 -0.05 -0.37 4.33; C8 -0.08 -0.76 5.77; H9 0.19 -1.82 5.87; H10 -1.07 -0.60 6.21; H11 0.67 -0.18 6.33; N12 -1.12 -0.09 3.58; C13 -2.50 -0.12 4.00; H14 -2.70 0.61 4.81; H15 -2.81 -1.12 4.34; H16 -3.13 0.15 3.14; H17 0.20 2.87 1.21; Ir(s) -1.37 -0.86 0.03; Ir(s) 1.43 -0.86 0.03; Ir(s) 0.03 1.56 0.10"}}, "doubts": ["Some of these results are doubtful; see the notes after them."], "notes_on_the_results": {"doubts": ["AlH(Me-amd)* is 0.38 eV higher in rev-vdW-DF2 in the lowest pose found with no bond past the usual limit."]}, "run_times": ["a search for a fragment's poses with the learned potential PET-MAD (113 atoms): 898 s on 16 vCPUs (AMD EPYC).", "a search for a step's saddles with the learned potential PET-MAD (113 atoms): 2,102 s on 16 vCPUs (Intel Xeon).", "rev-vdW-DF2 search for a saddle and its ends in our DFT code, with the learned potential PET-MAD choosing the steps, 3 runs (113 atoms): 309 to 895 s each on 16 vCPUs (AMD EPYC).", "rev-vdW-DF2 relaxation of a slab in our DFT code (96 atoms): 58 s on 16 vCPUs (AMD EPYC).", "rev-vdW-DF2 single point on a slab in our DFT code, with a search for lower electronic states, 3 runs (96 to 113 atoms): 37 to 1,372 s each on 16 vCPUs (AMD EPYC).", "r²SCAN+rVV10 single point on a slab in our DFT code, with a search for lower electronic states, 2 runs (96 to 113 atoms): 276 to 650 s each on 16 vCPUs (AMD EPYC, Intel Xeon).", "optB88-vdW single point on a slab in our DFT code, with a search for lower electronic states, 2 runs (96 to 113 atoms): 70 to 247 s each on 16 vCPUs (AMD EPYC, Intel Xeon).", "RPBE single point on a slab in our DFT code, with a search for lower electronic states, 2 runs (96 to 113 atoms): 52 s each on 16 vCPUs (AMD EPYC).", "searches for saddles and their ends with a learned potential, and not DFT (113 atoms): 21 s on one shared H100.", "rev-vdW-DF2 force constants of an adsorbate by finite differences in our DFT code, 3 runs (113 atoms): 1,041 to 1,281 s each on 16 vCPUs (AMD EPYC, Intel Xeon)."]}